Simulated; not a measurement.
{"formula": "RbZn2(HPO4)(PO4)", "space_group": "P-1", "property": "point defect", "of": {"defect": "Cl on O's site", "site": ["O", "2i", 0.4557, 0.7265, 0.9757]}, "method": {"name": "r²SCAN supercell at one k-point, searched from several starting structures in PBEsol, relaxed in VASP, given its energies by single points in our DFT code, corrected for its size, and set against HSE06's band edges", "program": "VASP 6.6.1 for the supercells' structures, with our DFT code for their energies, our DFT code for the band edges and the permittivity, and pydefect 0.10.1 for the correction", "known_error": "Twenty donors' levels were 0.15 eV from measured ones on average, but the seven deeper than 0.1 eV were 0.4 off and the worst 1.4; formation energies were 0.5 eV off for Schottky and Frenkel pairs, nearly all in halides, and a like calculation of neutral oxygen vacancies was 0.8 eV off. All those tests but the oxygen vacancies' had VASP's energies for the supercells, and not our DFT code's. The cells weren't relaxed again in our DFT code, which would usually change the energies only slightly. A capture's relaxation and emission peak are more sensitive to that."}, "notes": ["The remaining notes are on the crystal's structure and ground state.", "The gap in r²SCAN is typically 20 to 30% too narrow, by our tests."], "caution": "Some of these results are doubtful; see the notes after them.", "structure": {"cell": {"a": 5.237, "b": 8.87, "c": 9.76, "alpha": 75.36, "beta": 77.3, "gamma": 73.74}, "sites": [["Rb", "2i", 0.2079, 0.2064, 0.3213], ["Zn", "2i", 0.1144, 0.1166, 0.7734], ["Zn", "2i", 0.3094, 0.3887, 0.8883], ["H", "2i", 0.44, 0.5797, 0.5963], ["P", "2i", 0.17, 0.7443, 0.9506], ["P", "2i", 0.3876, 0.7471, 0.3862], ["O", "2i", 0.0282, 0.2686, 0.9021], ["O", "2i", 0.0706, 0.9046, 0.8528], ["O", "2i", 0.0849, 0.7971, 0.3863], ["O", "2i", 0.1475, 0.6116, 0.8823], ["O", "2i", 0.4285, 0.6951, 0.5493], ["O", "2i", 0.4557, 0.7265, 0.9757], ["O", "2i", 0.4732, 0.3983, 0.6844], ["O", "2i", 0.4834, 0.1119, 0.6801]], "relaxed_in": "r²SCAN", "starting_structure": "a measured one from the Crystallography Open Database"}, "values": {"host_band_gap_eV": 5.96, "stable_charges": [1, -1], "transition_levels": [{"charges": "+1/-1", "above_valence_band_eV": 3.7, "below_conduction_band_eV": 2.26}], "formation_energy_with_fermi_level_at_valence_band_top_eV": {"+1": -1.07, "0": 2.97, "-1": 6.33}, "formation_energy_with_fermi_level_in_mid_gap_eV": 1.91, "growth_for_these_energies": {"favours_the_defect": "most", "chemical_potentials_from_elements_at_0_K_eV": {"Cl": -1.2, "O": -1.84}, "in_equilibrium_with": ["H₂ gas at 1000 K and 1 bar", "solid Rb₂ZnCl₄ from the Materials Project", "solid Zn₂P₂O₇ from the Materials Project", "solid Rb₂Zn₃(P₂O₇)₂ from the Materials Project"]}, "capture_of_a_carrier": {"charge_before": -1, "captures": "hole", "zero_phonon_line_eV": 3.37, "relaxation_energy_eV": null, "mean_phonon_energy_meV": null, "huang_rhys_factor": null, "classical_barrier_to_nonradiative_capture_eV": null, "emission_peak_if_radiative_eV": null, "emission_width_at_300_K_eV": null}}, "ground_state": {"method": "r²SCAN", "program": "our DFT code", "energy_above_hull_meV_per_atom": 0, "magnetic_order": "none"}, "notes_on_the_results": {"notes": ["Charges from +1 to −1 were calculated, in a supercell of 84 atoms whose images lie 11.4 Å apart. There, at one mean-value k-point, away from Γ, VASP relaxed 13 defect structures with PBEsol, and then, with r²SCAN, the best at each charge that the defect held. A relaxation stops, often at its first step in the second functional, once it is predicted to gain under 4 meV more in the first or 8 meV in the second, and that gain is counted. One that runs out of steps may have up to 50 meV left. The size correction (after Kumagai and Oba) uses a static permittivity of 5.0 to 5.9 by axis. Of three sites it is on the one that is lowest at a charge of +1, by 0.17 and 0.27 eV in PBEsol. Its other charges were started only there, and on another site its levels may differ. Of the eight sites that O has, only three were calculated.", "Aligned by the mean electrostatic potential, HSE06's valence-band top lies 0.91 eV below r²SCAN's, and its conduction-band bottom 0.40 eV above r²SCAN's, whose gap is 4.65 eV with the supercell's settings. Unless it is said below, a deep level stays put while those edges move, so its depth changes by that edge's shift.", "The formation energies and levels are from single points in our DFT code with r²SCAN, at the same k-point, on the structures that VASP relaxed: the perfect cell's and the defect's at charges of +1, 0 and −1. The elements' energies are our DFT code's too, as the chemical potentials are. The structures, the spins, the orbitals that decide which states count and the relaxation that follows a capture are VASP's. So are r²SCAN's own gap and band edges above, and the energy by which the perfect crystal traps a carrier, which therefore compares only roughly with the energies here.", "The level (+1/−1) takes more than one electron at once (negative U), and there the charge 0 lies 0.33 eV higher.", "At a charge of +1, it has 1 P at 2.12 Å and 1 Zn at 2.44 Å, where O had 1 P at 1.53 Å and 1 Zn at 1.91 Å, and lies 0.8 Å off the site. At a charge of −1, it has 4 Zn at 2.60 to 3.27 Å, 5 O at 2.99 to 3.13 Å, 2 P at 3.15 to 3.34 Å and 1 Rb at 3.47 Å, where O had 1 P at 1.53 Å, 1 Zn at 1.91 Å and 1 O at 2.52 Å, and lies 2.4 Å off the site.", "At a charge of −1 the defect can capture a hole from the valence-band top, which frees 3.37 eV. The energy that the atoms then give to phonons is uncertain, since before they move the captured carrier may lie partly in a band, so it isn't given, and nor is what follows from it. Any error in HSE06's gap passes into these energies. This capture is at the level (0/−1), 3.37 eV above the valence-band top and 2.59 eV below the conduction-band bottom. That isn't among the levels above, since the state at a charge of 0 misses being stable by 0.33 eV where it comes nearest. In that state, with one unpaired electron and 59% of the atoms' spin on one P and one O, it has 1 Zn at 2.28 Å, where O had 1 P at 1.53 Å and 1 Zn at 1.91 Å (of which 1 P is now 2.82 Å away), and lies 1.5 Å off the site. The hole is taken from its band's edge, though by this method it first traps itself in this crystal, by 0.84 eV, which would lower the zero-phonon line by as much.", "Cl₂, H₂ and O₂ are taken as no richer than at 1000 K and 1 bar, and all else is at 0 K. With the Fermi level less than 1.07 eV above the valence-band top its energy is below zero, so it would form until it had pushed the Fermi level back. The supercell's shape and volume were held, and the strain around this Cl reaches its images, so the formation energies may be too high or too low.", "At a charge of −1 it has moved so far that it is really an interstitial beside a vacancy. Only the nearest neighbours are listed, so longer bonds may be left out. HSE06 often makes so wide a gap too narrow, by a few tenths of an eV or, in the widest, by over 2 eV, so levels may lie further from one edge or both than is given, and one just inside the true gap may be missed. The edges' error also passes into the formation energies of charged states, and of those with a shallow or localised carrier."]}, "run_times": {"this_property": ["Our DFT code, r²SCAN single point (28 atoms, 24 k-points): 17 s on 4 vCPUs (AMD EPYC).", "Our DFT code, HSE06 single point with band energies (28 atoms, 18 k-points, bands at 1 k-point): 3.2 min on 16 vCPUs (AMD EPYC).", "Our DFT code, r²SCAN single point with band energies (28 atoms, 56 k-points, bands at 4 k-points): 9 s on 16 vCPUs (AMD EPYC).", "Our DFT code, r²SCAN DFPT Γ-point phonons, permittivity and Born charges with their ground state (28 atoms, 24 k-points, further k-points of its own for the field's response): 86 s on 16 vCPUs (AMD EPYC).", "pydefect, finite-size charge corrections, 13 runs: 2 to 3 s each on 4 vCPUs (AMD EPYC), summing to 33 s.", "Our DFT code, r²SCAN single point, 4 runs (84 atoms, 1 k-point): from 32 s to 62 s (both of those: charged cell) on 4 vCPUs (Intel Xeon), summing to 3.1 min.", "Its runs, timed or not, include those on the perfect crystal, and any on an element, but not those behind its hull of competing phases."]}}